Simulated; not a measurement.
{"formula": "SrAu2Si2", "space_group": "I4/mmm", "property": "Raman spectrum", "method": {"name": "harmonic modes at Γ, from force constants by perturbation theory in r²SCAN", "program": "The DFT code, with our own scripts for the modes and their symmetries", "known_error": "In our tests on 8 metals, half of 23 measured Raman lines were met within 2.1%, but three were 13 to 15% off."}, "notes": ["Only a few kinds of bond are examined in naming a mode's motion, so it may also stretch others.", "The lines' areas aren't calculated.", "The k-points can move a metal's low modes far: in our tests a denser mesh raised one by half in one metal, and made a large imaginary one real in another.", "The values leave out spin–orbit coupling."], "caution": "Some of these results are doubtful; see the notes after them.", "structure": {"cell": {"a": 4.429, "c": 10.126}, "sites": [["Sr", "2a", 0, 0, 0], ["Au", "4d", 0, 0.5, 0.25], ["Si", "4e", 0, 0, 0.3829]], "relaxed_in": "r²SCAN", "starting_structure": "a calculated one from the Materials Project"}, "values": {"lines_allowed_by_symmetry": 4, "strongest_line_cm-1": null, "strongest_line_percent_of_area": null, "strongest_line_efficiency_1e-9_per_cm_per_sr": null, "total_efficiency_1e-9_per_cm_per_sr": null, "lines": [{"frequency_cm-1": 51, "symmetry": "B1g", "kinetic_energy_and_motion": "Au 100%"}, {"frequency_cm-1": 57, "symmetry": "Eg", "kinetic_energy_and_motion": "Au 94%"}, {"frequency_cm-1": 260, "symmetry": "Eg", "kinetic_energy_and_motion": "Si 94%"}, {"frequency_cm-1": 382, "symmetry": "A1g", "kinetic_energy_and_motion": "Si 100%; stretches Si–Si"}], "optical_modes_by_where_symmetry_allows_them": {"Raman": "A1g + B1g + 2Eg", "infrared": "2A2u + 2Eu"}}, "ground_state": {"method": "r²SCAN", "program": "dft", "energy_above_hull_meV_per_atom": 7, "magnetic_order": "none"}, "notes_on_the_results": {"notes": ["In r²SCAN the crystal has no gap, so any laser would be in resonance.", "A separate calculation of its harmonic spectrum, by frozen waves, found no imaginary mode at its own wavevectors.", "The remaining notes are on the crystal's structure and ground state.", "Learned potentials relaxed some other structures of this formula and put them higher, and DFT didn't calculate them, so one may still be lower."]}, "run_times": {"this_property": ["r²SCAN DFPT Γ-point phonons with their ground state (5 atoms, 864 k-points): 84 s on 16 vCPUs (AMD EPYC)."]}}